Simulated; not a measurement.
{"formula": "VIr6Al5", "space_group": "Immm", "property": "plasma frequency and Fermi velocity", "method": {"name": "r²SCAN", "program": "The DFT code and BoltzTraP2 26.3.1", "known_error": "In our tests on 28 metals, its plasma frequencies missed the measured ones by 13% in the median and were mostly too high, most of all in the magnets Fe and FeSn, at 1.7 and 2.6 times the measured."}, "notes": ["BoltzTraP2 interpolated the bands from 4069 irreducible k-points. The sums over the Fermi surface are at 300 K, without spin–orbit coupling. The plasma frequency is Drude's, unscreened. All electrons are taken to have one mean free path λ, which isn't calculated. Correlations that make electrons heavier are left out.", "These are the figures of the magnetic order that is given, and can change much with that order.", "The remaining notes are on the crystal's structure and ground state.", "r²SCAN can give a metal moments that are too large, or that the real one lacks, and can choose the wrong order."], "values": {"plasma_frequency_eV": 2.56, "rms_fermi_velocity_1e5_m_per_s": 4.75, "resistivity_times_mean_free_path_1e-16_ohm_m2": 39.8, "lowest_plasma_frequency_eV": 2.21, "highest_plasma_frequency_eV": 3.03, "resistivity_times_mean_free_path_along_best_axis_1e-16_ohm_m2": 30.3, "resistivity_times_mean_free_path_along_worst_axis_1e-16_ohm_m2": 49.9}, "structure": {"cell": {"a": 4.245, "b": 6.015, "c": 12.748}, "sites": [["V", "2a", 0, 0, 0], ["Ir", "4h", 0, 0.2441, 0.5], ["Ir", "8l", 0, 0.2531, 0.1686], ["Al", "2d", 0.5, 0, 0.5], ["Al", "4i", 0, 0, 0.3323], ["Al", "4j", 0.5, 0, 0.163]], "relaxed_in": "r²SCAN", "starting_structure": "a calculated one from the Alexandria database"}, "ground_state": {"method": "r²SCAN", "program": "dft", "energy_above_hull_meV_per_atom": 35, "magnetic_order": "antiferromagnetic"}, "notes_on_the_results": {"notes": ["The plasma frequency is 3.03 eV along b, 2.35 along a and 2.21 along c, with a root mean square of 2.56. On their own k-mesh, these sums have 0.15 states per eV and atom at the Fermi level.", "The resistivity times λ is 30.3 × 10⁻¹⁶ Ω m² along b, 44.9 along a and 49.9 along c, with a harmonic mean of 39.8."]}, "run_times": {"this_property": ["r²SCAN single point with band energies, 24 runs (24 atoms, 256 k-points, spin-polarised): from 42 s (bands at 77 k-points) to 2.1 min (bands at 320 k-points) on 16 vCPUs (AMD EPYC), summing to 34 min.", "BoltzTraP2, band interpolation and Boltzmann transport, 4 runs (24 atoms, 20 bands): from 7 s (77 irreducible k-points) to 18 s (1,411 irreducible k-points) on 4 vCPUs (AMD EPYC), summing to 43 s.", "BoltzTraP2, band interpolation and Boltzmann transport (24 atoms, 20 bands, 4,069 irreducible k-points): 43 s on 32 vCPUs (AMD EPYC).", "Together these used 9.4 vCPU-hours."]}}